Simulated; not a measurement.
{"formula": "Ba3Au3As2", "space_group": "Cmcm", "property": "optical response and colour of a metal", "method": {"name": "r²SCAN+rVV10", "program": "dft", "known_error": "In our tests on 21 metals, its reflectance near 633 nm missed the measured one by 4 percentage points in the median, but by 19 to 28 in copper, TiN and AuAl₂, and in an earlier test by 38 in VN."}, "notes": ["The spectrum is that of independent particles, without local fields or spin–orbit coupling. The free electrons' damping isn't calculated, but taken as 0.1 eV. The transitions between bands are smeared by 0.1 eV, and their lifetimes, which would smooth peaks and dips, are left out.", "A reflectance is a flat surface's at normal incidence, and the colour is that of its mirror reflection in daylight. They and ε are means over polarisations. The film is free-standing and has that mean ε, and the sunlight is AM1.5G. The sphere is far smaller than the wavelength, and a value for a range is a mean over photon energy.", "The lowest plasmon is taken as the first energy at which ε₁ rises through zero with an ε₂ under 2, or under 5 if that zero is sharp. The strongest peak of energy loss can lie far higher. Over 8 eV ε₁ often grazes zero, so the plasmon can be many eV wide, and another zero could have counted. Its energy hasn't been tested against measurement."], "caution": "Some of these results are doubtful; see the notes after them.", "structure": {"cell": {"a": 4.503, "b": 12.066, "c": 17.311}, "sites": [["Ba", "4c", 0, 0.1026, 0.25], ["Ba", "8f", 0, 0.3673, 0.0891], ["Au", "4c", 0, 0.8259, 0.25], ["Au", "8f", 0, 0.0823, 0.0573], ["As", "8f", 0, 0.3475, 0.6085]], "relaxed_in": "r²SCAN+rVV10", "starting_structure": "a calculated one from the Alexandria database"}, "values": {"unscreened_plasma_energy_of_free_electrons_eV": 1.43, "least_unscreened_plasma_energy_over_polarisations_eV": 0.6, "polarisation_of_plasmon_and_onset": "along a", "lowest_plasmon_eV": 10.63, "interband_onset_eV": null, "reflectance_percent": {"450 nm": 41, "550 nm": 41, "633 nm": 42, "650 nm": 42}, "permittivity_at_633_nm": {"ε1": 8.7, "ε2": 13}, "interband_ε2": {"0.5 eV": 4.7, "0.75 eV": 12, "1 eV": 9.7, "1.25 eV": 6.7, "1.5 eV": 10, "2 eV": 13, "3 eV": 8.5, "5 eV": 5.8}, "colour_CIELAB": {"L*": 71, "a*": -1, "b*": 1, "C*": 2}, "sunlight_absorbed_by_an_opaque_piece_percent": 60, "daylight_through_a_10_nm_film_percent": 32, "width_of_hyperbolic_range_eV": 0.13, "absorption_of_a_small_sphere_in_water_um2_per_um3": {"400 to 700 nm": 16, "700 to 1350 nm": 3.9}, "mean_interband_ε2_from_800_to_2500_nm": 9.0}, "ground_state": {"method": "r²SCAN+rVV10", "program": "dft", "energy_above_hull_meV_per_atom": 86, "magnetic_order": "none"}, "notes_on_the_results": {"notes": ["The free electrons' plasma energy is 1.43 eV (2.3 along a, 0.6 along b and 0.6 along c). The plasmon is given for light polarised along a, where the crystal conducts best. That polarisation's ε₁ first rises through zero at 0.52 eV, but with an ε₂ of 5.9 that is too damped to count as a plasmon. The lowest zero that is sharp, or has little loss, is the plasmon at 10.63 eV.", "Up to 8 eV, the mean ε₂ of the transitions between bands has local peaks of 12 at 0.8 eV, 14 at 1.9 eV and 7.3 at 5.4 eV. For light polarised along a, the ε₂ of the transitions between bands is already over 1 at 0.3 eV, the lowest energy that is looked at, so no onset is given. A clear window, in which it stays under 1 just above the plasmon, is looked for only where the plasmon lies under 5 eV.", "At 633 nm, depending on the polarisation, it reflects 39% along a, 42% along b and 44% along c, a contrast of 6 points by the unrounded values.", "The absorption of a small sphere of it in water has no strong, clear peak between 0.5 and 5 eV, but rises to 51 μm² per μm³ by 5 eV. The sphere's plasmon needs ε₁ near −3.5 and a small ε₂.", "From 0.3 eV, the lowest energy that is looked at, to 0.43 eV the crystal is hyperbolic: ε₁ is negative for one polarisation and positive for another, and in both larger in size than ε₂. The loss matters least at 0.30 eV, where ε is −35 + 19i along a, 15 + 2.1i along b and 21 + 5.6i along c. Its upper end is set by the negative ε₁, and just beyond it ε is −7.5 + 7.9i along a.", "r²SCAN+rVV10 puts the filled d bands of Au too high, so any transitions from them begin too low, in a true metal by some tenths of an eV. Its free electrons move almost only along one direction. Such a metal often opens a gap by a Peierls distortion, which needs a larger cell or less symmetry than the relaxation allows."]}, "run_times": {"this_property": ["r²SCAN+rVV10 single point with independent-particle optics (16 atoms, 180 k-points, 275 bands, k·p interpolation between the k-points): 3.0 min on 16 vCPUs (Intel Xeon)."]}}